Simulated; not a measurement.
{"formula": "Zr4FeGa", "space_group": "P4/mcc", "property": "relaxed structure and formation energy", "method": {"name": "r²SCAN", "program": "dft", "known_error": "On magnetic metals in our tests, it missed measured formation enthalpies by 0.08 eV per atom and volumes by 2% on average. Its competing phases and elements may have used any of our builds. Put on one zero, their energies agreed within 0.13 meV per atom in nine of ten, but about one magnetic run in fifty ended in another state."}, "notes": ["A learned potential took the relaxation's first steps, and DFT finished it. No distortion of lower symmetry was looked for, except any that an order of spins or orbitals brings, so the crystal may be unstable against one.", "The hull is built from a list of measured and predicted phases of these elements, in the same method. Most of those were relaxed by a learned potential and then loosely by DFT, which in a few left the potential's cell as it was.", "In our tests the cohesive energies of 22 transition metals missed by 0.4 eV per atom on average, and a compound carries its elements' errors in proportion.", "The states at the Fermi level are averaged over about 0.1 eV.", "The formation energy is relative to ω-Zr (lower in r²SCAN than its usual form), ferromagnetic bcc Fe and α-Ga.", "Our list of phases has no other structure of this formula, so none was compared.", "r²SCAN puts the magnetic metals Cr, Fe and Co too low in energy beside many of their compounds, so one that has been made can seem unstable, most of all where that element is among its competing phases. In our tests, the formation energies of CoSb, Co₂P, Zr₂Co, HfCo₂, FeGe, FeSi and Cr₃Si lay about 0.1 to 0.2 eV per atom above measured ones, but those of Pt's alloys with Cr or Fe (CrPt₃, FePt, FePt₃ and Fe₃Pt) lay about as far below.", "r²SCAN can give a metal moments that are too large, or that the real one lacks, and can choose the wrong order."], "values": {"formation_energy_eV_per_atom": -0.257, "energy_above_hull_meV_per_atom": 58, "cohesive_energy_eV_per_atom": 5.3, "band_gap_eV": 0.0, "states_at_fermi_level_per_eV_per_atom": 0.81, "unenhanced_sommerfeld_coefficient_mJ_per_K2_per_mol_of_atoms": 1.91, "density_g_per_cm3": 6.87, "volume_Å3_per_atom": 19.77, "magnetic_order": "ferromagnetic", "kind_of_order_is_decided_in_this_method": true, "net_moment_μB_per_formula_unit": 1.06, "dimensions_of_bonding": 3, "is_polar": false, "nearest_neighbours_Å": {"Fe–Fe": 2.67, "Ga–Ga": 2.67, "Zr–Fe": 2.79}, "neighbours": {"Zr": "2 Fe at 2.79 Å, 2 Ga at 2.89 Å and 11 Zr at 3.02 to 3.63 Å", "Fe": "2 Fe at 2.67 Å and 8 Zr at 2.79 Å", "Ga": "2 Ga at 2.67 Å and 8 Zr at 2.89 Å"}, "lowest_mixture_of_other_formulas": [{"formula": "Zr2Ga", "space_group": "I4/mcm", "share_of_atoms": 0.5, "formation_energy_eV_per_atom": -0.53, "structure_is_from": "the Materials Project"}, {"formula": "ZrFe2", "space_group": "Fd-3m", "share_of_atoms": 0.25, "formation_energy_eV_per_atom": -0.199, "structure_is_from": "the Materials Project"}, {"formula": "Zr", "share_of_atoms": 0.25}], "energy_above_that_mixture_meV_per_atom": 58}, "structure": {"cell": {"a": 6.668, "c": 5.336}, "sites": [["Zr", "8m", 0.1532, 0.3335, 0], ["Fe", "2a", 0, 0, 0.25], ["Ga", "2c", 0.5, 0.5, 0.25]], "relaxed_in": "r²SCAN", "before_relaxation": {"source": "a calculated one from the Alexandria database", "space_group": "P4/mcc", "cell": {"a": 6.528, "c": 5.572}, "sites": [["Zr", "8m", 0.1516, 0.3198, 0], ["Fe", "2a", 0, 0, 0.25], ["Ga", "2c", 0.5, 0.5, 0.25]]}}, "run_times": {"relaxation_and_ground_state": ["The learned potential PET-OMat, first guess at the structure, which DFT may not use (12 atoms): 8 s on 4 vCPUs (AMD EPYC).", "r²SCAN single point, 10 runs (12 atoms): from 11 s (180 k-points, light settings) to 36 s (180 k-points, spin-polarised, light settings) on 4 vCPUs (AMD EPYC), summing to 4.1 min.", "r²SCAN single point, 15 runs (spin-polarised): from 8 s (12 atoms, 360 k-points) to 83 s (48 atoms, 96 k-points) on 16 vCPUs (AMD EPYC), summing to 6.4 min.", "r²SCAN relaxation, 3 runs (spin-polarised): from 21 s (12 atoms, 160 k-points, 7 steps) to 65 s (48 atoms, 40 k-points, 4 steps) on 16 vCPUs (AMD EPYC), summing to 1.9 min.", "r²SCAN single point with band energies (12 atoms, 384 k-points, bands at 100 k-points, spin-polarised): 26 s on 16 vCPUs (AMD EPYC).", "Together these used 2.6 vCPU-hours."]}}